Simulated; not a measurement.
{"formula": "PbZnIn2O6", "space_group": "R3", "property": "orbital make-up of the electronic states", "method": {"name": "r²SCAN, with Löwdin's projections of the states", "program": "our DFT code", "known_error": "In our tests on 61 crystals, our DFT code and VASP agreed within 0.05 eV on a centre and 1 point on a share nine times in ten, but another choice of orbitals often changes a share by 10 to 60% of itself, and typically moves a centre by 0.1 eV, or by 0.3 for an early metal's d and 0.7 for a metal's p."}, "notes": ["Our DFT code projects the states on free atoms' orbitals, made orthogonal by Löwdin's method, and our own script averages over energy, so counts and shares are approximate.", "A shell's centre is the mean energy of the middle 80% of its filled states, over all its element's atoms, and its marks are the means around their 10% and 90% points. Its count includes its share of the bonds, so a formally empty shell has one too.", "What a shell has below the lowest energy that is counted, as in the 2s bands of N, O and F, is left out, so its count can be short.", "In our tests against measurement (in arXiv:1505.05245 and arXiv:2007.11150), r²SCAN put the d states of Zn and Cd 1.6 to 3.2 eV too high.", "Energies are from the valence-band top, and states are counted down to −12 eV, or −17 for Pb 6s, Zn 3d and In 5s. A shell may have gaps between its marks, so its centre is a mean and needn't be a level. Weight in a distant band can pull a mark far out, and the centre too.", "The shares of the highest filled and the lowest empty state are means over any states that are degenerate with them. Those within 0.3 eV can differ, since a flatter band nearby can outweigh that state.", "The rest of the states lies in shells that aren't named, such as most elements' outer s, or in no orbital, as between the atoms. Most metals' empty p shells aren't projected on, so their neighbours' counts and shares take in part of that weight.", "These states are calculated without spin–orbit coupling, which would split In 5p and Pb 6p.", "The remaining notes are on the crystal's structure and ground state.", "The gap of an oxide of Zn, Cd, In or tetravalent Sn in r²SCAN is often half the real one."], "values": {"filled_shells": {"Pb 6s": {"electrons_per_atom": 0.9, "centre_eV": -6.85, "lower_mark_eV": -7.0, "upper_mark_eV": -4.6}, "Pb 6p": {"electrons_per_atom": 0.9, "centre_eV": -3.16, "lower_mark_eV": -4.9, "upper_mark_eV": -1.4}, "Zn 3d": {"electrons_per_atom": 9.9, "centre_eV": -3.95, "lower_mark_eV": -4.7, "upper_mark_eV": -2.0}, "In 5s": {"electrons_per_atom": 0.6, "centre_eV": -4.59, "lower_mark_eV": -6.0, "upper_mark_eV": -2.6}, "In 5p": {"electrons_per_atom": 0.7, "centre_eV": -2.89, "lower_mark_eV": -4.9, "upper_mark_eV": -1.2}, "O 2p": {"electrons_per_atom": 5.0, "centre_eV": -1.97, "lower_mark_eV": -4.8, "upper_mark_eV": -0.3}}, "shares_within_0.3_eV_of_the_valence_band_top_percent": {"O 2p": 87, "Zn 3d": 10, "the rest": 3}, "shares_within_0.3_eV_of_the_conduction_band_bottom_percent": {"O 2p": 23, "In 5s": 22, "Pb 6s": 19, "In 5p": 2, "Pb 6p": 1, "the rest": 33}, "shares_of_the_highest_filled_state_percent": {"O 2p": 84, "Zn 3d": 12, "the rest": 3}, "shares_of_the_lowest_empty_state_percent": {"In 5s": 26, "Pb 6s": 20, "O 2p": 15, "In 5p": 1, "the rest": 37}}, "structure": {"cell": {"a": 5.476, "c": 14.501}, "sites": [["Pb", "3a", 0, 0, 0], ["Zn", "3a", 0, 0, 0.4944], ["In", "3a", 0, 0, 0.2128], ["In", "3a", 0, 0, 0.7146], ["O", "9b", 0.0071, 0.7027, 0.1079], ["O", "9b", 0.0396, 0.3725, 0.2734]], "relaxed_in": "r²SCAN", "starting_structure": "a calculated one from the Alexandria database"}, "ground_state": {"method": "r²SCAN", "program": "our DFT code", "energy_above_hull_meV_per_atom": 33, "magnetic_order": "none"}, "run_times": {"this_property": ["Our DFT code, r²SCAN single point with density of states (10 atoms, 7×7×7 k-mesh, 12×12×12 k-mesh for the density of states): 38 s on 16 vCPUs (Intel Xeon)."]}}